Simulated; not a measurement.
{"formula": "SrHClF2", "space_group": "P2_1/m", "property": "refractive index and optical absorption", "method": {"name": "r²SCAN by independent particles, moved to HSE06's gap, without excitons, local fields, phonons or spin–orbit coupling", "program": "dft", "known_error": "In our tests on 54 crystals with direct gaps over 1.2 eV, it missed the refractive index measured below the gap by 3% on average, while Abbe numbers were about a quarter too high, and absorption near the edge was often only half the measured."}, "notes": ["The onsets rest on HSE06's gap, which is too narrow in such halides, and leave out excitons, which lower a real edge and so take back part of that error. In our tests on five, that gap lay from 1.5 eV under the measured edge of absorption to 0.3 above it.", "The remaining notes are on the crystal's structure and ground state.", "The gap of a halide in r²SCAN is typically 25 to 35% too narrow, by our tests."], "structure": {"cell": {"a": 5.181, "b": 4.126, "c": 7.17, "beta": 102.4}, "sites": [["Sr", "2e", 0.1719, 0.25, 0.2458], ["H", "2e", 0.3705, 0.25, 0.868], ["Cl", "2e", 0.7322, 0.25, 0.4406], ["F", "2e", 0.1161, 0.25, 0.8879], ["F", "2e", 0.568, 0.25, 0.8716]], "relaxed_in": "r²SCAN", "starting_structure": "a calculated one from the Alexandria database"}, "values": {"refractive_index_at_long_wavelengths": 1.61, "electronic_permittivity": 2.58, "refractive_index_at_589_nm": 1.62, "refractive_index_at_589_nm_by_polarisation": {"along b": 1.59, "nearly perpendicular to the ab plane": 1.61, "at 4° from a": 1.65}, "birefringence_at_long_wavelengths": 0.059, "birefringence_at_589_nm": 0.061, "abbe_number": 64, "onset_of_direct_absorption_at_1_per_μm_eV": 7.17, "onset_above_band_gap_eV": 0.12, "onset_of_direct_absorption_at_10_per_μm_eV": 8.5, "direct_absorption_at_589_nm_per_μm": 0, "efficiency_of_an_ideal_solar_cell_0.5_μm_thick_by_direct_absorption_percent": 0.0}, "ground_state": {"method": "r²SCAN", "program": "dft", "energy_above_hull_meV_per_atom": 0, "magnetic_order": "none"}, "notes_on_the_results": {"notes": ["Every transition is moved up by 0.77 eV, which makes the least direct gap 7.06 eV, as in HSE06. That is also its band gap, to within 0.02 eV.", "The transition across r²SCAN's least direct gap, at Γ, is allowed: its Kane energy 2|p|²/m is 2.07 eV, as a mean over polarisations. That is summed over the 2 transitions within about 0.03 eV of the lowest.", "Some polarisation reaches 1 per μm at 7.11 eV, and at 8.12 eV all of them do, a spread of 1.01 eV. The first polarisation lies along a and the last perpendicular to the ab plane, 88° apart. In between, the strongest absorption falls back to 1.9 per μm, at 8.09 eV.", "Up to 14 eV, the mean ε₂, smoothed by 0.1 eV, has peaks of 3.9 at 10.1 eV and 4.4 at 10.7 eV."]}, "run_times": {"this_property": ["HSE06 single point (10 atoms, 36 k-points): 6 s on 16 vCPUs (Intel Xeon).", "r²SCAN single point with independent-particle optics (10 atoms, 120 k-points, 60-point k-mesh for the optics, 77 bands, k·p interpolation between the k-points): 32 s on 4 vCPUs (Intel Xeon).", "r²SCAN single point with independent-particle optics (10 atoms, 120 k-points, 1 k-point for the optics, 32 empty bands): 13 s on 4 vCPUs (Intel Xeon).", "Together these used 4.6 vCPU-minutes."]}}